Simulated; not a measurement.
{"formula": "Fr2TlYI6", "space_group": "Fm-3m", "property": "effective masses", "method": {"name": "r²SCAN+rVV10 without spin–orbit coupling or phonons, as the bare bands' conductivity masses, averaged over each edge's carriers at 300 K", "program": "The DFT code and BoltzTraP2 26.3.1", "known_error": "Without spin–orbit coupling, masses in compounds of Tl, Pb, Bi, Po or At can be far off, and in our tests on two lead chalcogenides were about four times the measured ones or more."}, "notes": ["The distance to the next band is the least at one k-point, among the states within 0.1 eV of the edge.", "Spin–orbit coupling on its heavy atoms can change the masses markedly.", "The remaining notes are on the crystal's structure and ground state.", "Nearly all the compounds of Fr from which the hull is built are copies of like elements' compounds, so a missing competing phase is likelier than usual.", "The gap of a halide in r²SCAN+rVV10 is typically 25 to 35% too narrow, by our tests.", "With spin–orbit coupling a gap in r²SCAN+rVV10 is usually too narrow, so it needn't be nearer the real one than the gap without."], "structure": {"cell": {"a": 12.57}, "sites": [["Fr", "8c", 0.25, 0.25, 0.25], ["Tl", "4a", 0, 0, 0], ["Y", "4b", 0.5, 0.5, 0.5], ["I", "24e", 0.2616, 0, 0]], "relaxed_in": "r²SCAN+rVV10", "starting_structure": "a guess, made by putting other elements into another crystal's structure, with its cell estimated from like compounds, by learned potentials and a fit to DFT's volumes"}, "values": {"electron_mass_mₑ": 1.0, "electron_density_of_states_mass_mₑ": 2.2, "effective_density_of_conduction_states_at_300_K_per_cm3": 8.4e+19, "conduction_bottom_at": "L", "distance_to_the_next_conduction_band_eV": 0.09, "hole_mass_mₑ": 0.71, "hole_density_of_states_mass_mₑ": 1.6, "effective_density_of_valence_states_at_300_K_per_cm3": 5.2e+19, "valence_top_at": "L", "distance_to_the_next_valence_band_eV": 0.43}, "ground_state": {"method": "r²SCAN+rVV10", "program": "dft", "energy_above_hull_meV_per_atom": 41, "magnetic_order": "none"}, "run_times": {"this_property": ["r²SCAN+rVV10 single point with band energies (10 atoms, 3×3×3 k-mesh, bands at 10 k-points): 38 s on 4 vCPUs (Intel Xeon).", "r²SCAN+rVV10 single point with band energies, 4 runs (10 atoms, 3×3×3 k-mesh): from 28 s (bands at 73 k-points) to 70 s (bands at 320 k-points) on 16 vCPUs, summing to 3.0 min.", "BoltzTraP2, band interpolation and Boltzmann transport (10 atoms, 8 bands, 185 irreducible k-points): 3 s on 4 vCPUs (Intel Xeon).", "Together these used 51 vCPU-minutes."]}}